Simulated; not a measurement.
{"formula": "LaCuGe2", "space_group": "Cmcm", "property": "relaxed structure and formation energy", "method": {"name": "r²SCAN", "program": "dft", "known_error": "On alloys and other crystals with few anions or none in our tests, it missed measured formation enthalpies by 0.05 eV per atom and volumes by 1.5% on average."}, "notes": ["A learned potential took the relaxation's first steps, and DFT finished it. No distortion of lower symmetry was looked for, except any that an order of spins or orbitals brings, so the crystal may be unstable against one.", "The hull is built from a list of measured and predicted phases of these elements, in the same method. Most of those were relaxed by a learned potential and then loosely by DFT, which in a few left the potential's cell as it was.", "In our tests the cohesive energies of 22 transition metals missed by 0.4 eV per atom on average, and a compound carries its elements' errors in proportion.", "The states at the Fermi level are averaged over about 0.1 eV.", "A label such as Ge1 counts that element's sites, in the structure's order.", "The formation energy is relative to double hcp La, fcc Cu and diamond Ge.", "Our list of phases has no other structure of this formula, so none was compared."], "values": {"formation_energy_eV_per_atom": -0.678, "energy_above_hull_meV_per_atom": 0, "cohesive_energy_eV_per_atom": 4.57, "band_gap_eV": 0.0, "states_at_fermi_level_per_eV_per_atom": 0.27, "unenhanced_sommerfeld_coefficient_mJ_per_K2_per_mol_of_atoms": 0.64, "density_g_per_cm3": 7.17, "volume_Å3_per_atom": 20.14, "magnetic_order": "none", "dimensions_of_bonding": 3, "is_polar": false, "nearest_neighbours_Å": {"Cu–Ge": 2.39, "La–Ge": 3.24}, "neighbours": {"La": "10 Ge at 3.24 to 3.34 Å and 4 Cu at 3.31 Å", "Cu": "5 Ge (1 at 2.39, 2 at 2.47 and 2 at 2.51 Å) and 4 La at 3.31 Å", "Ge1": "1 Cu at 2.39 Å, 2 Ge at 2.53 Å and 6 La (4 at 3.27 and 2 at 3.34 Å)", "Ge2": "4 Cu (2 at 2.47 and 2 at 2.51 Å), 4 Ge at 3.06 Å and 4 La (2 at 3.24 and 2 at 3.31 Å)"}, "shortest_distances_of_other_pairs_Å": {"Cu–Cu": 3.92}, "lowest_mixture_of_other_formulas": [{"formula": "LaCu2Ge2", "space_group": "I4/mmm", "share_of_atoms": 0.625, "formation_energy_eV_per_atom": -0.601, "structure_is_from": "the Materials Project"}, {"formula": "La6Ge11", "space_group": "P2_1/c", "share_of_atoms": 0.354, "formation_energy_eV_per_atom": -0.808, "structure_is_from": "the Materials Project"}, {"formula": "Ge", "share_of_atoms": 0.021}], "energy_above_that_mixture_meV_per_atom": -16}, "structure": {"cell": {"a": 4.398, "b": 17.166, "c": 4.267}, "sites": [["La", "4c", 0, 0.1068, 0.25], ["Cu", "4c", 0, 0.3211, 0.25], ["Ge", "4c", 0, 0.4603, 0.25], ["Ge", "4c", 0, 0.751, 0.25]], "relaxed_in": "r²SCAN", "before_relaxation": {"source": "a calculated one from the Materials Project", "space_group": "Cmcm", "cell": {"a": 4.4, "b": 17.256, "c": 4.231}, "sites": [["La", "4c", 0, 0.1057, 0.25], ["Cu", "4c", 0, 0.3209, 0.25], ["Ge", "4c", 0, 0.4599, 0.25], ["Ge", "4c", 0, 0.7519, 0.25]]}}, "notes_on_the_results": {"notes": ["The relaxed crystal is itself among the listed phases, one from the Materials Project, and the Materials Project or the COD lists a sample in its space group.", "No lower state came from starting with parallel spins.", "Its electrons could fill whole bands, but these overlap the next by at least 0.86 eV."]}, "run_times": {"relaxation_and_ground_state": ["r²SCAN single point, 5 runs (8 atoms): from 19 s (196 k-points, light settings) to 73 s (196 k-points, spin-polarised, light settings) on 4 vCPUs, summing to 3.7 min.", "r²SCAN relaxation (8 atoms, 280 k-points, 7 steps): 53 s on 16 vCPUs (AMD EPYC).", "r²SCAN single point with band energies, 2 runs (8 atoms, 270 k-points): 18 s (bands at 236 k-points) and 31 s (bands at 738 k-points) on 16 vCPUs.", "r²SCAN single point with band energies, 2 runs (8 atoms, 270 k-points): 20 s (bands at 26 k-points) and 31 s (bands at 47 k-points) on 4 vCPUs (Intel Xeon).", "Together these used 45 vCPU-minutes."]}}